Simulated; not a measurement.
{"formula": "LaIn(AsO4)2", "space_group": "I-4", "property": "refractive index and optical absorption", "method": {"name": "r²SCAN by independent particles, moved to HSE06's gap, without excitons, local fields, phonons or spin–orbit coupling", "program": "dft", "known_error": "In our tests on 54 crystals with direct gaps over 1.2 eV, it missed the refractive index measured below the gap by 3% on average, while Abbe numbers were about a quarter too high, and absorption near the edge was often only half the measured."}, "notes": ["r²SCAN misplaces the f levels of La, so the transitions from or to them are unreliable.", "The onsets share the error of HSE06's gap. In our tests on 31 oxides and halides of Zn, Cd, Ga, In, Ge, Sn or Sb, HSE06's gap was nearly always narrower than the measured one, by 0.55 eV on average.", "The remaining notes are on the crystal's structure and ground state.", "The gap in r²SCAN is typically 20 to 30% too narrow, by our tests."], "structure": {"cell": {"a": 5.015, "c": 11.577}, "sites": [["La", "2a", 0, 0, 0], ["In", "2c", 0, 0.5, 0.25], ["As", "2b", 0, 0, 0.5], ["As", "2d", 0, 0.5, 0.75], ["O", "8g", 0.1339, 0.2489, 0.4194], ["O", "8g", 0.1581, 0.7505, 0.8223]], "relaxed_in": "r²SCAN", "starting_structure": "a calculated one from the Alexandria database"}, "values": {"refractive_index_at_long_wavelengths": 1.94, "electronic_permittivity": 3.76, "refractive_index_at_589_nm": 1.97, "refractive_index_at_589_nm_by_polarisation": {"across c": 1.98, "along c": 1.96}, "birefringence_at_long_wavelengths": 0.026, "birefringence_at_589_nm": 0.026, "abbe_number": 36, "onset_of_direct_absorption_at_1_per_μm_eV": 3.88, "onset_above_band_gap_eV": 0.12, "onset_of_direct_absorption_at_10_per_μm_eV": 5.25, "direct_absorption_at_589_nm_per_μm": 0, "efficiency_of_an_ideal_solar_cell_0.5_μm_thick_by_direct_absorption_percent": 0.2}, "ground_state": {"method": "r²SCAN", "program": "dft", "energy_above_hull_meV_per_atom": 67, "magnetic_order": "none"}, "notes_on_the_results": {"notes": ["Every transition is moved up by 1.10 eV, which makes the least direct gap 3.76 eV, as in HSE06. That is also its band gap.", "The transition across r²SCAN's least direct gap, at Γ, is allowed: its Kane energy 2|p|²/m is 1.09 eV, as a mean over polarisations (1.6 across c and 0.00 along c). That is summed over the 2 transitions within about 0.03 eV of the lowest.", "Some polarisation reaches 1 per μm at 3.82 eV, and at 4.22 eV all of them do, a spread of 0.40 eV. By axis, it is first reached at 3.82 eV across c and 4.22 eV along c.", "Up to 11 eV, the mean ε₂, smoothed by 0.1 eV, has peaks of 1.5 at 5.8 eV, 4.0 at 8.2 eV and 4.0 at 9.9 eV."]}, "run_times": {"this_property": ["HSE06 single point with band energies (12 atoms, 75 k-points, bands at 6 k-points): 34 s on 16 vCPUs (AMD EPYC).", "r²SCAN single point with independent-particle optics, 2 runs (12 atoms, 128 k-points): 24 s (1 k-point for the optics, 31 empty bands) and 3.8 min (46 empty bands, k·p interpolation between the k-points) on 4 vCPUs (AMD EPYC).", "Together these used 26 vCPU-minutes."]}}